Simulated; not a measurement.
{"formula": "ThAu2Ge2", "space_group": "I4/mmm", "property": "Mössbauer parameters", "of": {"nucleus": "197Au"}, "method": {"name": "r²SCAN", "program": "dft", "known_error": "Those of linear gold(I) were 11 to 38% too small, and those of square-planar gold(III) up to 1.9 mm/s off, most of all where the measured one is near zero."}, "notes": ["Spin–orbit coupling is left out, which can move the gradients at and beside Th and Au. In our tests it moved some heavy elements' by next to nothing, and Bi's in Bi₂Se₃ by over half."], "values": {"sites": {"Au": {"isomer_shift_mm_per_s": null, "quadrupole_splitting_mm_per_s": -1.37, "Vzz_1e21_V_per_m2": -12.9, "asymmetry": 0, "Vzz_axis": "along c"}}}, "structure": {"cell": {"a": 4.454, "c": 10.298}, "sites": [["Th", "2a", 0, 0, 0], ["Au", "4d", 0, 0.5, 0.25], ["Ge", "4e", 0, 0, 0.3831]], "relaxed_in": "r²SCAN", "starting_structure": "a calculated one from the Materials Project"}, "ground_state": {"method": "r²SCAN", "program": "dft", "energy_above_hull_meV_per_atom": 72, "magnetic_order": "none"}, "notes_on_the_results": {"notes": ["The parameters are for atoms at rest. Velocities are for the γ ray of 77.3 keV. The splitting has the sign of eQVzz, for the ground level's tabulated quadrupole moment Q of +547 mb (Stone, IAEA, INDC(NDS)-0833, 2021).", "At Au the isomer shift comes out as +2.33 mm/s.", "By Löwdin's projections in the DFT code, Au's d orbitals hold 9.59 electrons, and dxy + dx²−y² − (dxz + dyz)/2 − dz² is +0.03, with z along the axis of Vzz. These counts move charge from anions to cations, so they compare only between sites with like neighbours, and to about 0.03 electron. A positive imbalance makes Vzz more positive, but uneven p orbitals, which aren't counted, often outweigh it.", "The isomer shift is against a source in Pt, from the density at the nucleus by a straight line that is fitted to the measured shifts of 12 sites. It misses those by nearly a fifth of their range, so the shift isn't given as a value."]}, "run_times": {"this_property": ["r²SCAN single point with electric field gradients (5 atoms, 3,888 k-points): 42 s on 4 vCPUs (Intel Xeon).", "r²SCAN single point with electric field gradients on a coarser k-mesh as a check (5 atoms, 2,025 k-points): 31 s on 4 vCPUs (Intel Xeon).", "r²SCAN single point (5 atoms, 864 k-points): 13 s on 4 vCPUs (AMD EPYC).", "Together these used 5.7 vCPU-minutes."]}}